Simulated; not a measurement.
{"formula": "Cs2Mn(AsO4)(CO3)", "space_group": "P2_1/m", "property": "refractive index and optical absorption", "method": {"name": "r²SCAN+U by independent particles, moved to HSE06's gap, without excitons, local fields, phonons or spin–orbit coupling", "program": "dft", "known_error": "We have no test on magnets, and in our tests on 54 other crystals with direct gaps over 1.2 eV, it missed the refractive index measured below the gap by 3% on average."}, "notes": ["In a magnet one shift for all transitions is crude, and those within an ion's own shell, which colour many such crystals, are missing.", "The onsets share the error of HSE06's gap. In our tests on 44 magnetic insulators of 3d metals, HSE06 missed the measured gap, mostly an edge of absorption, by 0.7 eV on average, and was usually too wide.", "The remaining notes are on the crystal's structure and ground state.", "In our tests on oxides, the gap in r²SCAN with a U missed measured ones by 0.5 eV on average, and was about as often too wide as too narrow.", "r²SCAN+U can choose the wrong magnetic order, or give one to a crystal that really has none."], "structure": {"cell": {"a": 5.572, "b": 8.098, "c": 10.15, "beta": 93.2}, "sites": [["Cs", "4f", 0.2642, 0.0307, 0.2851], ["Mn", "2e", 0.2031, 0.25, 0.881], ["C", "2e", 0.2821, 0.25, 0.6521], ["As", "2e", 0.7203, 0.25, 0.0767], ["O", "2e", 0.0657, 0.25, 0.6954], ["O", "2e", 0.3336, 0.25, 0.5358], ["O", "2e", 0.4129, 0.25, 0.0323], ["O", "2e", 0.4437, 0.25, 0.7521], ["O", "2e", 0.884, 0.25, 0.9379], ["O", "4f", 0.228, 0.5746, 0.8392]], "relaxed_in": "r²SCAN+U (U = 1.7 eV on Mn)", "starting_structure": "a calculated one from the Open Quantum Materials Database"}, "values": {"refractive_index_at_long_wavelengths": 1.67, "electronic_permittivity": 2.79, "refractive_index_at_589_nm": 1.7, "refractive_index_at_589_nm_by_polarisation": {"along b": 1.6, "nearly perpendicular to the bc plane": 1.72, "at 9° from c": 1.78}, "birefringence_at_long_wavelengths": 0.151, "birefringence_at_589_nm": 0.178, "abbe_number": 26, "onset_of_direct_absorption_at_1_per_μm_eV": 3.62, "onset_above_band_gap_eV": 0.1, "onset_of_direct_absorption_at_10_per_μm_eV": 4.01, "direct_absorption_at_589_nm_per_μm": 0, "efficiency_of_an_ideal_solar_cell_0.5_μm_thick_by_direct_absorption_percent": 0.8}, "ground_state": {"method": "r²SCAN+U", "program": "dft", "energy_above_hull_meV_per_atom": 34, "magnetic_order": "antiferromagnetic"}, "notes_on_the_results": {"notes": ["Every transition is moved up by 1.40 eV, which makes the least direct gap 3.55 eV, as in HSE06. The band gap in HSE06 is 3.52 eV, and without phonons nothing is absorbed between the two.", "The transition across r²SCAN+U's least direct gap is forbidden or nearly so: its Kane energy 2|p|²/m is under 0.01 eV. The first transition at that point whose mean Kane energy is 1 eV or more lies 2.99 eV higher.", "Some polarisation reaches 1 per μm at 3.55 eV, and at 3.86 eV all of them do, a spread of 0.31 eV. The first polarisation lies at 46° from a and the last at 37° from a, 75° apart.", "Up to 11 eV, the mean ε₂, smoothed by 0.1 eV, has 6 peaks, of which the lowest in energy and the most prominent are 0.71 at 4.1 eV, 1.6 at 4.8 eV, 1.9 at 7.5 eV and 2.4 at 9.5 eV."]}, "run_times": {"this_property": ["HSE06 single point with band energies (48 atoms, 4 k-points, bands at 8 k-points, spin-polarised): 2.2 min on 32 vCPUs (Intel Xeon).", "r²SCAN+U single point with independent-particle optics (48 atoms, 48 k-points, 24-point k-mesh for the optics, 385 bands, k·p interpolation between the k-points, spin-polarised): 6.9 min on 16 vCPUs (Intel Xeon).", "r²SCAN+U single point with independent-particle optics (48 atoms, 48 k-points, 1 k-point for the optics, 95 empty bands, spin-polarised): 67 s on 16 vCPUs (AMD EPYC).", "Together these used 3.3 vCPU-hours."]}}